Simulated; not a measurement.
{"series": "Ions by the loss of F from SOFₙ, in the gas", "what_changes": "the number of F ligands, n", "about": "These values are gathered from the members' own records, and the series may have further members that aren't given here. A pair of members is compared in the methods that have both. The methods disagree on it if two put it in opposite orders, each by more than any stated margin, and it's otherwise too close to tell if one is within that margin. Signs are counted likewise. A percentage is null where the mean size is within the margin. Agreement between methods doesn't show that they're right.", "quantities": [{"quantity": "the threshold at 0 K of dissociative attachment, with the electron on what is lost, in eV", "methods_and_checks": ["A threshold is the least energy that an electron has to bring for the parts at rest, with no barrier or resonance calculated, and a negative one means that the step gives out energy. Single points in PySCF, in a triple-zeta basis with diffuse functions (quadruple zeta for CCSD(T)), on ωB97X-D3(BJ) structures, with a shared spin–orbit shift and, unless the value is vertical, zero-point energy. A member may never have been made. Each ion has the lowest form that any start reached. Other isomers weren't searched for, and may lie lower. Thresholds of attachment aren't checked against measurements."], "members": [{"member": "e⁻ + SOF → SO + F⁻", "ωB97M-V": 0.38, "PBE0-D3(BJ)": 0.4, "r²SCAN-D4": 0.39, "B2GP-PLYP-D3(BJ)": 0.18, "CCSD(T)": 0.26}, {"member": "e⁻ + SOF2 → SOF + F⁻", "ωB97M-V": 0.68, "PBE0-D3(BJ)": 0.65, "r²SCAN-D4": 0.68, "B2GP-PLYP-D3(BJ)": 0.52, "CCSD(T)": 0.64}, {"member": "e⁻ + SOF3 → SOF2 + F⁻", "ωB97M-V": -2.41, "PBE0-D3(BJ)": -2.13, "r²SCAN-D4": -1.96, "B2GP-PLYP-D3(BJ)": -2.48, "CCSD(T)": -2.5}, {"member": "e⁻ + SOF4 → SOF3 + F⁻", "ωB97M-V": 0.35, "PBE0-D3(BJ)": 0.3, "r²SCAN-D4": 0.25, "B2GP-PLYP-D3(BJ)": 0.22, "CCSD(T)": 0.43}], "agreement": {"margin": 0.05, "all methods": {"on_each_member's_sign": {"agree": 4, "disagree": 0}, "on_each_pair's_order": {"agree": 5, "disagree": 1}}, "PBE0-D3(BJ) against ωB97M-V": {"on_each_member's_sign": {"agree": 4, "disagree": 0}, "on_each_pair's_order": {"agree": 5, "disagree": 0, "too_close_to_tell": 1}, "mean_difference": 0.055, "mean_absolute_difference_as_percent_of_the_mean_size": 9.9, "mean_absolute_difference_in_changes_between_members_as_percent_of_their_mean_size": 11.2}, "r²SCAN-D4 against ωB97M-V": {"on_each_member's_sign": {"agree": 4, "disagree": 0}, "on_each_pair's_order": {"agree": 5, "disagree": 0, "too_close_to_tell": 1}, "mean_difference": 0.09, "mean_absolute_difference_as_percent_of_the_mean_size": 14.7, "mean_absolute_difference_in_changes_between_members_as_percent_of_their_mean_size": 17.8}, "B2GP-PLYP-D3(BJ) against ωB97M-V": {"on_each_member's_sign": {"agree": 4, "disagree": 0}, "on_each_pair's_order": {"agree": 5, "disagree": 0, "too_close_to_tell": 1}, "mean_difference": -0.14, "mean_absolute_difference_as_percent_of_the_mean_size": 14.7, "mean_absolute_difference_in_changes_between_members_as_percent_of_their_mean_size": 4.5}, "CCSD(T) against ωB97M-V": {"on_each_member's_sign": {"agree": 4, "disagree": 0}, "on_each_pair's_order": {"agree": 5, "disagree": 0, "too_close_to_tell": 1}, "mean_difference": -0.0425, "mean_absolute_difference_as_percent_of_the_mean_size": 8.6, "mean_absolute_difference_in_changes_between_members_as_percent_of_their_mean_size": 7.0}}}, {"quantity": "the threshold at 0 K of dissociative ionisation, in eV", "methods_and_checks": ["A threshold is the least energy that an electron has to bring for the parts at rest, with no barrier or resonance calculated, and a negative one means that the step gives out energy. Single points in PySCF, in a triple-zeta basis with diffuse functions (quadruple zeta for CCSD(T)), on ωB97X-D3(BJ) structures, with a shared spin–orbit shift and, unless the value is vertical, zero-point energy. A member may never have been made. Each ion has the lowest form that any start reached. Other isomers weren't searched for, and may lie lower. The check that follows covers only the members that are marked as within it. On 16 measured thresholds of dissociative ionisation (of halomethanes, three hydrides and three carbonyls), ωB97M-V is off by a mean of 0.25 eV (2.1%), which passes the limit of 3% that was set beforehand, as do its trends."], "members": [{"member": "e⁻ + SOF → SO⁺ + F + 2 e⁻", "ωB97M-V": 14.01, "PBE0-D3(BJ)": 14.15, "r²SCAN-D4": 14.26, "B2GP-PLYP-D3(BJ)": 13.86, "CCSD(T)": 13.86}, {"member": "e⁻ + SOF2 → SOF⁺ + F + 2 e⁻", "ωB97M-V": 13.76, "PBE0-D3(BJ)": 13.84, "r²SCAN-D4": 13.9, "B2GP-PLYP-D3(BJ)": 13.68, "CCSD(T)": 13.7}, {"member": "e⁻ + SOF3 → SOF2⁺ + F + 2 e⁻", "ωB97M-V": 13.1, "PBE0-D3(BJ)": 13.1, "r²SCAN-D4": 13.21, "B2GP-PLYP-D3(BJ)": 13.08, "CCSD(T)": 13.04}, {"member": "e⁻ + SOF4 → SOF3⁺ + F + 2 e⁻", "ωB97M-V": 12.37, "PBE0-D3(BJ)": 12.31, "r²SCAN-D4": 12.43, "B2GP-PLYP-D3(BJ)": 12.26, "CCSD(T)": 12.31}], "agreement": {"margin": 0.05, "all methods": {"on_each_member's_sign": {"agree": 4, "disagree": 0}, "on_each_pair's_order": {"agree": 6, "disagree": 0}}, "PBE0-D3(BJ) against ωB97M-V": {"on_each_member's_sign": {"agree": 4, "disagree": 0}, "on_each_pair's_order": {"agree": 6, "disagree": 0}, "mean_difference": 0.04, "mean_absolute_difference_as_percent_of_the_mean_size": 0.5, "mean_absolute_difference_in_changes_between_members_as_percent_of_their_mean_size": 12.2}, "r²SCAN-D4 against ωB97M-V": {"on_each_member's_sign": {"agree": 4, "disagree": 0}, "on_each_pair's_order": {"agree": 6, "disagree": 0}, "mean_difference": 0.14, "mean_absolute_difference_as_percent_of_the_mean_size": 1.1, "mean_absolute_difference_in_changes_between_members_as_percent_of_their_mean_size": 10.8}, "B2GP-PLYP-D3(BJ) against ωB97M-V": {"on_each_member's_sign": {"agree": 4, "disagree": 0}, "on_each_pair's_order": {"agree": 6, "disagree": 0}, "mean_difference": -0.09, "mean_absolute_difference_as_percent_of_the_mean_size": 0.7, "mean_absolute_difference_in_changes_between_members_as_percent_of_their_mean_size": 7.5}, "CCSD(T) against ωB97M-V": {"on_each_member's_sign": {"agree": 4, "disagree": 0}, "on_each_pair's_order": {"agree": 6, "disagree": 0}, "mean_difference": -0.0825, "mean_absolute_difference_as_percent_of_the_mean_size": 0.6, "mean_absolute_difference_in_changes_between_members_as_percent_of_their_mean_size": 4.8}}}, {"quantity": "the threshold at 0 K of dissociative attachment, with the electron on what remains, in eV", "methods_and_checks": ["A threshold is the least energy that an electron has to bring for the parts at rest, with no barrier or resonance calculated, and a negative one means that the step gives out energy. Single points in PySCF, in a triple-zeta basis with diffuse functions (quadruple zeta for CCSD(T)), on ωB97X-D3(BJ) structures, with a shared spin–orbit shift and, unless the value is vertical, zero-point energy. A member may never have been made. Each ion has the lowest form that any start reached. Other isomers weren't searched for, and may lie lower. Thresholds of attachment aren't checked against measurements."], "members": [{"member": "e⁻ + SOF → SO⁻ + F", "ωB97M-V": 2.59, "PBE0-D3(BJ)": 2.56, "r²SCAN-D4": 2.69, "B2GP-PLYP-D3(BJ)": 2.52, "CCSD(T)": 2.52}, {"member": "e⁻ + SOF2 → SOF⁻ + F", "ωB97M-V": 2.68, "PBE0-D3(BJ)": 2.66, "r²SCAN-D4": 2.8, "B2GP-PLYP-D3(BJ)": 2.59, "CCSD(T)": 2.63}, {"member": "e⁻ + SOF3 → SOF2⁻ + F", "ωB97M-V": -0.19, "PBE0-D3(BJ)": -0.11, "r²SCAN-D4": 0.05, "B2GP-PLYP-D3(BJ)": -0.32, "CCSD(T)": -0.21}, {"member": "e⁻ + SOF4 → SOF3⁻ + F", "ωB97M-V": -0.65, "PBE0-D3(BJ)": -0.59, "r²SCAN-D4": -0.52, "B2GP-PLYP-D3(BJ)": -0.76, "CCSD(T)": -0.56}], "agreement": {"margin": 0.05, "all methods": {"on_each_member's_sign": {"agree": 3, "disagree": 0, "too_close_to_tell": 1}, "on_each_pair's_order": {"agree": 6, "disagree": 0}}, "PBE0-D3(BJ) against ωB97M-V": {"on_each_member's_sign": {"agree": 4, "disagree": 0}, "on_each_pair's_order": {"agree": 6, "disagree": 0}, "mean_difference": 0.0225, "mean_absolute_difference_as_percent_of_the_mean_size": 3.1, "mean_absolute_difference_in_changes_between_members_as_percent_of_their_mean_size": 3.2}, "r²SCAN-D4 against ωB97M-V": {"on_each_member's_sign": {"agree": 3, "disagree": 0, "too_close_to_tell": 1}, "on_each_pair's_order": {"agree": 6, "disagree": 0}, "mean_difference": 0.147, "mean_absolute_difference_as_percent_of_the_mean_size": 9.7, "mean_absolute_difference_in_changes_between_members_as_percent_of_their_mean_size": 3.4}, "B2GP-PLYP-D3(BJ) against ωB97M-V": {"on_each_member's_sign": {"agree": 4, "disagree": 0}, "on_each_pair's_order": {"agree": 6, "disagree": 0}, "mean_difference": -0.1, "mean_absolute_difference_as_percent_of_the_mean_size": 6.5, "mean_absolute_difference_in_changes_between_members_as_percent_of_their_mean_size": 1.6}, "CCSD(T) against ωB97M-V": {"on_each_member's_sign": {"agree": 4, "disagree": 0}, "on_each_pair's_order": {"agree": 6, "disagree": 0}, "mean_difference": -0.0125, "mean_absolute_difference_as_percent_of_the_mean_size": 3.8, "mean_absolute_difference_in_changes_between_members_as_percent_of_their_mean_size": 4.0}}}]}